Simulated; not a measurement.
{"formula": "GaN", "space_group": "P6_3mc", "property": "point defect", "of": {"defect": "Ga on N's site"}, "method": {"name": "HSE06 supercell at one k-point, with the atoms relaxed from where r²SCAN left them after a search in PBEsol, and corrected for its size, with r²SCAN's changes of energy in a larger supercell of 140 atoms", "program": "VASP 6.6.1, with our DFT code for the band gap and the permittivities, and pydefect 0.10.1 for the correction", "known_error": "This sort of defect wasn't checked systematically, but donors' levels deeper than 0.1 eV were 0.3 eV from measured ones on average, and anion vacancies' 0.5 eV; those tests had no larger supercell and no relaxation in the hybrid."}, "notes": ["Charges from +4 to −2 were calculated, in a supercell of 72 atoms whose images lie 9.5 Å apart. There, at one mean-value k-point, away from Γ, VASP relaxed 32 defect structures with PBEsol, and then, with r²SCAN, the best at each charge that the defect held. A relaxation stops, often at its first step in the second functional, once it is predicted to gain under 4 meV more in the first or 8 meV in the second, and that gain is counted. One that runs out of steps may have up to 50 meV left. The size correction (after Kumagai and Oba) uses a static permittivity of 9.6 to 10.6 by axis.", "The remaining notes are on the crystal's structure and ground state.", "The gap in r²SCAN is typically 20 to 30% too narrow, by our tests."], "caution": "Some of these results are doubtful; see the notes after them.", "structure": {"cell": {"a": 3.183, "c": 5.183}, "sites": [["Ga", "2b", "1/3", "2/3", 0], ["N", "2b", "1/3", "2/3", 0.3768]], "relaxed_in": "r²SCAN", "starting_structure": "a calculated one from the Materials Project"}, "values": {"host_band_gap_eV": 3.2, "stable_charges": [4, 3, 2, 1, 0, -1], "further_charges_may_be_stable": true, "transition_levels": [{"charges": "+4/+3", "above_valence_band_eV": 1.16, "below_conduction_band_eV": 2.03}, {"charges": "+3/+2", "above_valence_band_eV": 1.26, "below_conduction_band_eV": 1.93}, {"charges": "+2/+1", "above_valence_band_eV": 1.33, "below_conduction_band_eV": 1.87}, {"charges": "+1/0", "above_valence_band_eV": 2.15, "below_conduction_band_eV": 1.05}, {"charges": "0/-1", "above_valence_band_eV": 2.47, "below_conduction_band_eV": 0.73}], "capture_of_a_carrier": {"charge_before": 2, "captures": "electron", "zero_phonon_line_eV": 1.87, "relaxation_energy_eV": 1.06, "mean_phonon_energy_meV": 39, "huang_rhys_factor": 27.3, "classical_barrier_to_nonradiative_capture_eV": 0.16, "emission_peak_if_radiative_eV": 0.81, "emission_width_at_300_K_eV": 0.6}}, "ground_state": {"method": "r²SCAN", "program": "our DFT code", "energy_above_hull_meV_per_atom": 0, "magnetic_order": "none"}, "notes_on_the_results": {"notes": ["VASP then relaxed the perfect cell and seven of the defect's structures in HSE06, on the same lattice. The perfect cell's atoms hardly moved. The valence-band top is the perfect cell's highest level, moved by r²SCAN's step from its k-point to the true top, and the gap of 3.2 eV is HSE06's by our DFT code.", "With r²SCAN, VASP also relaxed the states that are stable or nearly so in a larger supercell, of 140 atoms whose images lie 12.2 Å apart, and corrected them likewise. That changed their energies by +0.10 eV at +4, +0.13 eV at +3, 0.00 eV at +2, −0.09 eV at +1, 0.00 eV at 0 and −0.21 eV at −1. HSE06 wasn't run in that cell, and its energies at those charges are given the same changes. A still larger cell might move a level by up to as much again, either way.", "As the Fermi level rises through the gap, the defect's charge goes from +4 to +3, then +2, then +1, then 0, then −1. (+4/+3) lies 1.16 eV above the valence-band top and 2.03 eV below the conduction-band bottom. (+3/+2) lies 1.26 eV above the valence-band top and 1.93 eV below the conduction-band bottom. (+2/+1) lies 1.33 eV above the valence-band top and 1.87 eV below the conduction-band bottom. (+1/0) lies 2.15 eV above the valence-band top and 1.05 eV below the conduction-band bottom. (0/−1) lies 2.47 eV above the valence-band top and 0.73 eV below the conduction-band bottom.", "Counting from the valence-band top, the study from r²SCAN's energies, in the same gap, has (+4/+3) at 0.95 eV; (+3/+2) at 1.13 eV; (+2/+1) at 1.16 eV; (+1/0) at 2.10 eV; (0/−1) at 2.40 eV.", "At a charge of −1, with one unpaired electron and 50% of the atoms' spin on two Ga, it has 4 Ga at 2.19 to 2.25 Å, where N had 4 Ga at 1.95 Å. At a charge of 0, it has 4 Ga at 2.20 to 2.34 Å, where N had 4 Ga at 1.95 Å. At a charge of +1, with one unpaired electron and 50% of the atoms' spin on two Ga, it has 4 Ga at 2.23 to 2.41 Å, where N had 4 Ga at 1.95 Å. At a charge of +2, it has 4 Ga at 2.26 to 2.61 Å and 1 N at 2.42 Å, where N had 4 Ga at 1.95 Å, and lies 0.6 Å off the site, and one Ga atom has moved 0.8 Å away from the defect's site. At a charge of +3, with one unpaired electron and 53% of the atoms' spin on two Ga, it has 1 N at 2.16 Å and 3 Ga at 2.34 to 2.58 Å, where N had 4 Ga at 1.95 Å, and lies 0.8 Å off the site, and one Ga atom has moved 1.0 Å away from the defect's site.", "The defect's own relaxation in HSE06 gained 0.02 eV at +4, 0.02 eV at +3, 0.02 eV at +2, 0.02 eV at +1, 0.01 eV at 0, 0.01 eV at −1 and 0.01 eV at −2.", "At a charge of +2 the defect can capture an electron from the conduction-band bottom, which frees 1.87 eV. The atoms then move, by 5.6 amu^½ Å in mass-weighted distance, and give 1.06 eV to phonons, so the emission peaks at 0.81 eV. Of that relaxation, 0.10 eV is the correction for the cell's size, mostly for the ions' polarisation beyond it. The motion and its forces are only those within the cell. By the forces that set off that motion, the phonons' mean energy is 39 meV, and so the Huang–Rhys factor is 27. That makes the band 0.48 eV wide at half its height in the cold, and 0.60 eV at 300 K. The two states' parabolas cross 0.16 eV up, which is the classical barrier to capture without light. Any error in HSE06's gap passes into these energies. Stiff modes rule the phonons' mean energy, so the Huang–Rhys factor is a lower bound. In our one test, HSE06 put the emission of C in GaN 0.6 eV too low.", "No charge more positive than +4 was calculated, though it may reach one, so a level may be missing. Only the nearest neighbours are listed, so longer bonds may be left out.", "The charges +3 and +2 are stable by 0.05 eV at most, which is within this method's error, so they may not all be stable. HSE06 often makes so wide a gap too narrow, by a few tenths of an eV or, in the widest, by over 2 eV, so levels may lie further from one edge or both than is given, and one just inside the true gap may be missed."]}, "run_times": {"this_property": ["Our DFT code, r²SCAN single point (4 atoms, 245 k-points): 5 s on 4 vCPUs (AMD EPYC).", "Our DFT code, HSE06 single point (4 atoms, 245 k-points): 9 s on 16 vCPUs (AMD EPYC).", "Our DFT code, r²SCAN single point with band energies (4 atoms, 486 k-points, bands at 4 k-points): 3 s on 4 vCPUs (AMD EPYC).", "Our DFT code, r²SCAN DFPT Γ-point phonons, permittivity and Born charges with their ground state (4 atoms, 486 k-points, 486-point k-mesh for the density and further k-points of its own for the field's response): 17 s on 4 vCPUs (AMD EPYC).", "pydefect, finite-size charge corrections, 44 runs: 2 to 3 s each on 4 vCPUs, summing to 92 s.", "Its runs, timed or not, include those on the perfect crystal, and the semilocal search for the defect's structures."]}}